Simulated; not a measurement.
{"formula": "CsPr(SeO4)2", "space_group": "P-3", "property": "orbital make-up of the electronic states", "method": {"name": "r²SCAN, with Löwdin's projections of the states", "program": "our DFT code", "known_error": "In our tests on 61 crystals, our DFT code and VASP agreed within 0.05 eV on a centre and 1 point on a share nine times in ten, but another choice of orbitals often changes a share by 10 to 60% of itself, and typically moves a centre by 0.1 eV, or by 0.3 for an early metal's d and 0.7 for a metal's p."}, "notes": ["Our DFT code projects the states on free atoms' orbitals, made orthogonal by Löwdin's method, and our own script averages over energy, so counts and shares are approximate.", "A shell's centre is the mean energy of the middle 80% of its filled states, over all its element's atoms, and its marks are the means around their 10% and 90% points. Its count includes its share of the bonds, so a formally empty shell has one too.", "What a shell has below the lowest energy that is counted, as in the 2s bands of N, O and F, is left out, so its count can be short.", "Energies are from the valence-band top, and states are counted down to −12 eV, or −17 for Cs 5p. A shell may have gaps between its marks, so its centre is a mean and needn't be a level. Weight in a distant band can pull a mark far out, and the centre too.", "The shares of the highest filled and the lowest empty state are means over any states that are degenerate with them. Those within 0.3 eV can differ, since a flatter band nearby can outweigh that state.", "The empty d shell of Cs isn't projected on, so the other atoms' shares take in part of that weight.", "The d shell of Pr is wide enough to take in part of the neighbours' states, so its weight in the filled states can be too high.", "These states are calculated without spin–orbit coupling, which would split Cs 5p and Se 4p.", "The remaining notes are on the crystal's structure and ground state.", "Pr is calculated as trivalent, with its 4f electrons held in the core, so their moment and levels are left out. Its PAW file is pslibrary's, regenerated with an added f projector that was set by agreement with VASP.", "Pr's filled 4f level can really lie above the anions' bands, and narrow the gap greatly.", "The gap in r²SCAN is usually too narrow, unless a real 4f level lies inside it."], "caution": "Some of these results are doubtful; see the notes after them.", "structure": {"cell": {"a": 5.587, "c": 9.031}, "sites": [["Cs", "1a", 0, 0, 0], ["Pr", "1b", 0, 0, 0.5], ["Se", "2d", "1/3", "2/3", 0.2704], ["O", "2d", "1/3", "2/3", 0.0916], ["O", "6g", 0.0878, 0.3675, 0.3358]], "relaxed_in": "r²SCAN", "starting_structure": "a calculated one from the Alexandria database"}, "values": {"filled_shells": {"Cs 5p": {"electrons_per_atom": 6.0, "centre_eV": -5.25, "lower_mark_eV": -5.5, "upper_mark_eV": -4.7}, "Pr 5d": {"electrons_per_atom": 1.1, "centre_eV": -2.99, "lower_mark_eV": -7.1, "upper_mark_eV": -0.8}, "Se 4p": {"electrons_per_atom": 1.4, "centre_eV": -4.94, "lower_mark_eV": -5.6, "upper_mark_eV": -3.4}, "O 2p": {"electrons_per_atom": 4.9, "centre_eV": -1.79, "lower_mark_eV": -5.3, "upper_mark_eV": -0.2}}, "shares_within_0.3_eV_of_the_valence_band_top_percent": {"O 2p": 98, "Pr 5d": 1, "the rest": 2}, "shares_within_0.3_eV_of_the_conduction_band_bottom_percent": {"O 2p": 26, "Pr 5d": 1, "Se 4p": 1, "the rest": 72}, "shares_of_the_highest_filled_state_percent": {"O 2p": 98, "the rest": 2}, "shares_of_the_lowest_empty_state_percent": {"O 2p": 23, "Pr 5d": 1, "the rest": 76}}, "ground_state": {"method": "r²SCAN", "program": "our DFT code", "energy_above_hull_meV_per_atom": 49, "magnetic_order_without_4f_moments": "none"}, "notes_on_the_results": {"notes": ["The highest energy at which Cs 5p holds most of the states is −5.06 eV, with no empty range between that and the next filled states.", "The rest of the states lies in shells that aren't named, such as most elements' outer s, or in no orbital, as between the atoms. At the conduction-band bottom it is so large that the named shells are a poor description. Most metals' empty p shells aren't projected on, so their neighbours' counts and shares take in part of that weight.", "The remaining notes are on the crystal's structure and ground state.", "The crystal lies 49 meV per atom above another structure of this formula, one built by analogy with a form of RbPrSe₂O₈, in space group P2_1/c."]}, "run_times": {"this_property": ["Our DFT code, r²SCAN single point with density of states (12 atoms, 75 k-points, 864-point k-mesh for the density of states): 9 s on 16 vCPUs (AMD EPYC)."]}}